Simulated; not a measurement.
{"formula": "BaMg3(CO3)4", "space_group": "R32", "property": "lattice thermal conductivity", "of": {"temperature_K": 300}, "method": {"name": "the phonons' Boltzmann equation with three-phonon, four-phonon and isotope scattering, and wave-like tunnelling between branches, on forces from r²SCAN", "program": "The DFT code, phono3py 4.13 and FourPhonon 1.3, with our own scripts for the force constants", "known_error": "In our test of r²SCAN near 300 K on 44 crystals that are bonded in three dimensions, it lay typically 13% above single crystals' measured values and 50% above polycrystals', and one in ten was off by a factor of 2."}, "notes": ["The crystal is taken as perfectly ordered, and any mixing of its elements on one kind of site, as in a solid solution, would usually lower the conductivity, and greatly if their masses differ widely.", "The conductivity is a mean over directions, for the perfect lattice as it is at 0 K, whether or not that survives to this temperature.", "The force constants were fitted to the forces in 70 randomly displaced supercells, with Born charges found by perturbation theory with r²SCAN.", "The strongest bonds set the cubic forces' share, which says little of a loosely held atom.", "The carriers' medians are weighted by the heat that each mode carries, and that of the free path needn't be the product of the other two. These medians follow whichever modes still carry the heat, so more scattering can raise them.", "Branches are counted from the lowest at each wavevector.", "The phonons' mesh has 375 wavevectors, and a listed mode's share of the heat is that of all its equivalent wavevectors together. The modes nearest Γ also stand for the longer waves that the mesh misses, so their shares, and those of the lowest frequencies, depend on the mesh. The four-phonon rates are sampled at random, so the lifetime and share of a mode that is scattered mostly that way can be far off.", "Tunnelling between branches is in the conductivity, and is left out of the shares of the heat and of the medians.", "An element's sites are numbered in the order in which the structure lists them.", "Wavevectors q are in the reciprocal axes of the conventional cell.", "The remaining notes are on the crystal's structure and ground state.", "The gap in r²SCAN is typically 20 to 30% too narrow, by our tests."], "structure": {"cell": {"a": 9.638, "c": 8.128}, "sites": [["Ba", "3a", 0, 0, 0], ["Mg", "9d", 0.5488, 0, 0], ["C", "3b", 0, 0, 0.5], ["C", "9e", 0.4496, 0, 0.5], ["O", "9e", 0.5854, 0, 0.5], ["O", "9e", 0.8659, 0, 0.5], ["O", "18f", 0.0121, 0.2164, 0.2007]], "relaxed_in": "r²SCAN", "starting_structure": "a calculated one from the Alexandria database"}, "values": {"conductivity_W_per_m_K": 2.6, "conductivity_by_axis_W_per_m_K": {"a": 2.7, "b": 2.7, "c": 2.4}, "isotopically_pure_conductivity_W_per_m_K": 2.6, "conductivity_in_100_nm_grains_W_per_m_K": 2.3, "conductivity_by_axis_within_one_100_nm_grain_W_per_m_K": {"a": 2.4, "b": 2.4, "c": 2.1}, "frequency_below_which_heat_is_carried_in_100_nm_grains_cm-1": {"50%": 81, "90%": 228}, "percent_of_heat_by_the_lowest_three_branches_in_100_nm_grains": 46, "lattice_thermal_diffusivity_mm2_per_s": 1.1, "isochoric_heat_capacity_MJ_per_m3_K": 2.36, "heat_carriers": {"median_free_path_nm": 7.5, "median_speed_km_per_s": 2.6, "median_lifetime_ps": 3.2, "percent_of_heat_capacity_that_carries_half_the_heat": 2.4}, "frequency_below_which_heat_is_carried_cm-1": {"50%": 72, "90%": 213}, "percent_of_heat_by_frequency_cm-1": {"0 to 50": 26, "50 to 100": 42, "100 to 150": 14, "150 to 200": 7, "200 to 250": 4, "250 to 300": 3, "over 300": 4}, "percent_of_heat_by_branch": {"1": 18, "2": 22, "3": 9, "4": 16, "5": 7, "6": 4, "7 to 60": 23}, "modes_that_carry_the_most_heat": [{"branch": 2, "at": "q = (1/5, 0, 0)", "equivalent_wavevectors": 6, "frequency_cm-1": 32, "speed_km_per_s": 3.9, "lifetime_ps": 12, "percent_of_heat": 4.4}, {"branch": 2, "at": "q = (1/5, 0, 1/5)", "equivalent_wavevectors": 6, "frequency_cm-1": 37, "speed_km_per_s": 2.9, "lifetime_ps": 22, "percent_of_heat": 4.3}, {"branch": 4, "at": "q = (1/5, 0, 0)", "equivalent_wavevectors": 6, "frequency_cm-1": 54, "speed_km_per_s": 5.2, "lifetime_ps": 6.0, "percent_of_heat": 4.0}, {"branch": 4, "at": "q = (0, 1/5, 1/5)", "equivalent_wavevectors": 6, "frequency_cm-1": 65, "speed_km_per_s": 4.7, "lifetime_ps": 6.4, "percent_of_heat": 3.2}, {"branch": 1, "at": "q = (1/5, 0, 0)", "equivalent_wavevectors": 6, "frequency_cm-1": 24, "speed_km_per_s": 3.2, "lifetime_ps": 12, "percent_of_heat": 3.1}, {"branch": 4, "at": "q = (1/5, 0, 1/5)", "equivalent_wavevectors": 6, "frequency_cm-1": 72, "speed_km_per_s": 4.3, "lifetime_ps": 5.3, "percent_of_heat": 2.3}, {"branch": 3, "at": "q = (0, 0, 1/5)", "equivalent_wavevectors": 2, "frequency_cm-1": 45, "speed_km_per_s": 4.7, "lifetime_ps": 7.7, "percent_of_heat": 1.7}, {"branch": 1, "at": "q = (0, 1/5, 1/5)", "equivalent_wavevectors": 6, "frequency_cm-1": 35, "speed_km_per_s": 2.4, "lifetime_ps": 11, "percent_of_heat": 1.5}], "heat_capacity_weighted_anharmonic_linewidth_percent_of_frequency": 2.4, "cubic_forces_at_classical_thermal_displacements_percent_of_harmonic": 13, "four_phonon_percent_of_heat_carrying_phonons_scattering": 27, "tunnelling_percent_of_conductivity": 20}, "ground_state": {"method": "r²SCAN", "program": "dft", "energy_above_hull_meV_per_atom": 36, "magnetic_order": "none"}, "notes_on_the_results": {"notes": ["The conductivity would be 34% higher without four-phonon scattering, and unchanged in the relaxation-time approximation.", "Our own correction for the longest sound waves, which phono3py's mesh samples poorly, gives 9% of the conductivity.", "The grains' walls are taken to scatter every phonon. The conductivity in grains includes 0.51 W/(m K) of tunnelling, which was calculated again with the walls' scattering added to the modes' widths. The values by axis within one grain include tunnelling.", "Tunnelling isn't calculated again for the mean values without four-phonon scattering and with one isotope of each element, but is held at 0.51 W/(m K).", "By the fitted force constants, the lowest optical mode at Γ is 27 cm⁻¹, with 44% of its kinetic energy on Ba and 44% on O (27% on O3); and the lowest mode of the waves that double the cell, at q = (1/2, 0, 1/2), is 44 cm⁻¹, with 72% of its kinetic energy on Ba and 21% on O (18% on O3). Under 40 cm⁻¹ the fit can be off by tens of cm⁻¹, and can hide a weak instability. A mode can be low because its atoms are heavy, so these shares needn't show which atom is held most loosely.", "A separate calculation of its harmonic spectrum, by frozen waves, found no imaginary mode at its own wavevectors."]}, "run_times": {"this_property": ["Drawing of randomly displaced supercells: 3 s on 4 vCPUs (AMD EPYC).", "r²SCAN single point, 62 runs: from 6 s (100 atoms, 4 k-points) to 17 s (100 atoms, 9 k-points) on 16 vCPUs (AMD EPYC), summing to 9.8 min.", "r²SCAN single point, 12 runs: from 12 s to 15 s (both of those: 60 atoms, 4 k-points) on 4 vCPUs (AMD EPYC), summing to 2.6 min.", "r²SCAN DFPT permittivity and Born charges with their ground state (20 atoms, 54 k-points, further k-points of its own for the field's response): 9 s on 16 vCPUs (AMD EPYC).", "phono3py and FourPhonon, phonon Boltzmann transport with three-phonon scattering and randomly sampled four-phonon processes, after a fit of force constants to given forces (20 atoms, 375 three-phonon q-points): 4.1 min on 16 vCPUs (AMD EPYC).", "Together these used 3.9 vCPU-hours."]}}